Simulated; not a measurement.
{"formula": "PbVO2(SeO3)F", "space_group": "Pbca", "property": "the gap and the moments in a hybrid functional", "method": {"name": "a hybrid functional, starting from the crystal as relaxed in r²SCAN", "program": "dft", "settings": {"hybrid": "r2SCAN0"}, "run_in": "r²SCAN0", "as_run": ["The DFT code calculated the crystal as relaxed in r²SCAN, with no atom moved, in r²SCAN0, which has 25% exact exchange at every range, with the rest of exchange and correlation from r²SCAN."], "in_general": "Bands and any moments are made self-consistent in the hybrid from the ground state's magnetic order, with atoms held and without spin–orbit coupling. The less a crystal screens, the more exact exchange it needs. In our tests against 125 nonmagnetic solids' measured gaps, HSE06 was mostly nearer where PBE0 gave under 5 eV, which averaged 0.5 too wide. PBE0 was nearer above. Beyond 6.5 eV both fell short. The DFT code gives the levels and the moments, and our own scripts find the band edges among them.", "caveats": ["Spin–orbit coupling, which is left out, may narrow this gap. In our tests on 186 insulators with lead, pooled over methods from PBE and r²SCAN to hybrids and G₀W₀, it took 0.3 eV off the gap in the median, and up to 1.4."]}, "notes": ["The DFT code calculated the crystal as relaxed in r²SCAN, with no atom moved, in r²SCAN0, which has 25% exact exchange at every range, with the rest of exchange and correlation from r²SCAN."], "structure": {"cell": {"a": 8.159, "b": 12.974, "c": 9.848}, "sites": [["Pb", "8c", 0.1463, 0.1744, 0.2387], ["V", "8c", 0.0821, 0.5969, 0.9492], ["Se", "8c", 0.1733, 0.5884, 0.5517], ["O", "8c", 0.0463, 0.016, 0.3732], ["O", "8c", 0.1323, 0.6074, 0.3873], ["O", "8c", 0.139, 0.1515, 0.5669], ["O", "8c", 0.1766, 0.6676, 0.8386], ["O", "8c", 0.2313, 0.0409, 0.055], ["F", "8c", 0.0974, 0.7011, 0.0999]], "relaxed_in": "r²SCAN", "starting_structure": "a measured one from the Crystallography Open Database"}, "values": {"band_gap_by_r²SCAN0_in_eV": 4.97}, "notes_on_the_results": {"notes": ["Band gap (r²SCAN0): 4.97 eV, direct, at Γ. The conduction bands are as low at a point near k = (0, 0, 0.31), to within 0.01 eV. Spin–orbit coupling, which is left out, may narrow this gap. In our tests on 186 insulators with lead, pooled over methods from PBE and r²SCAN to hybrids and G₀W₀, it took 0.3 eV off the gap in the median, and up to 1.4. r²SCAN's own gap is 3.01 eV, and direct. Here k is in the reciprocal axes of the conventional cell."]}, "run_times": {"this_calculation": ["r²SCAN0 single point with band energies (72 atoms, 4 k-points, bands at 7 k-points): 2.3 min on 32 vCPUs (AMD EPYC)."]}}